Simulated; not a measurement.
{"formula": "Si", "crystal": "Si", "space_group": "Fd-3m", "property": "how much a point defect lowers the lattice thermal conductivity", "of": {"defect": "Hf on Si's site", "site": "8a (0.125, 0.125, 0.125)", "charge": 2, "unpaired_electrons": 0, "masses_amu": {"Hf": 178.5, "Si": 28.1}, "1e20_per_cm3_as_percent_of_the_atoms": 0.2}, "method": {"programs": "VASP 6.6.1, with our own scripts for the relaxations and force constants", "steps": ["The defect's spin and starting structure were taken from a separate search of ours in VASP, among several structures. By that search's energies in r²SCAN, set against HSE06's band edges, this is its stable charge for Fermi levels from 0 to 0.01 eV above the valence-band top, in a gap of 1.14 eV.", "The aim was to relax it in r²SCAN in supercells of 64 and 216 sites, and in HSE06 and PBEsol in 64, in a uniform background charge, and to take its force constants from moving the nearby atoms by ±0.02 Å, for its scattering of phonons. The runs have a cutoff of 420 eV and one k-point, away from Γ, but for r²SCAN's relaxation in the small supercell, which has 4 symmetric ones."], "sites_in_the_supercells": {"small": 64, "large": 216}}, "no_result": "Its force constants in r²SCAN, in the small supercell, leave one distortion unstable, but relaxing along that gained under 1 meV. So either its well is too flat for these force constants to resolve, or the single k-point has softened it, and no harmonic scattering rates can be given.", "structure": {"host": {"cell_in_Å": {"r²SCAN": {"a": 5.44}, "HSE06": {"a": 5.432}, "PBEsol": {"a": 5.436}}, "sites_in_r²SCAN": [["Si", "8a", 0.125, 0.125, 0.125]], "origin_choice": 2, "starting_structure": "a measured one from the Crystallography Open Database"}}, "notes": ["VASP prints its BRMIX warning once in a charged cell's first, rough run, since that starts from neutral atoms' density. That one is harmless."], "run_times": ["r²SCAN relaxation in VASP, 2 runs (64 atoms): 221 to 362 s each on 32 vCPUs (Intel Xeon).", "r²SCAN relaxation in VASP, 2 runs (64 atoms): 39 to 46 s each on 16 vCPUs (AMD EPYC, Intel Xeon).", "r²SCAN force constants in VASP, 2 runs (64 atoms): 826 to 2,105 s each on 16 vCPUs (AMD EPYC).", "the change in the force constants, and the supercell's stability, 4 runs: 2 s each on 4 vCPUs (AMD EPYC)."]}